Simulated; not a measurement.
{"formula": "Rb2Y2USe6", "space_group": "C2/m", "property": "electric field gradients and quadrupole couplings", "method": {"name": "r²SCAN+rVV10", "program": "dft", "known_error": "In our tests on 74 crystals, none a known magnet or with a U, 83 quadrupole couplings lay typically 10% from the measured ones, but small ones can be far off, and in four salts with nearly degenerate d orbitals Fe's Mössbauer splittings were mostly 1.6 to 3 times too large."}, "notes": ["The gradients are for atoms at rest. Vzz is the tensor's principal value of largest size. A coupling is the size of eQVzz/h, for the isotope's tabulated quadrupole moment Q (Stone, IAEA, INDC(NDS)-0833, 2021). A site's number counts its element's sites in the structure's order.", "Spin–orbit coupling is left out, which can move the gradients at and beside U. In our tests it moved some heavy elements' by next to nothing, and Bi's in Bi₂Se₃ by over half.", "The remaining notes are on the crystal's structure and ground state.", "A partly filled 5f shell has several states in r²SCAN, and a calculation can end in one that is up to 0.1 eV per atom above the lowest, with another gap and another ranking of the magnetic orders.", "The ground state's moments on uranium are the spins alone, without the orbital moments that spin–orbit coupling brings. The real moments on uranium, and their order, may be quite different, or they may vanish.", "r²SCAN puts the filled 5f levels of uranium too high and the empty ones too low, so the real gap may be much wider than r²SCAN's.", "r²SCAN+rVV10 can choose the wrong magnetic order, or give one to a crystal that really has none."], "caution": "The crystal's structure or ground state is in some doubt; see the notes after the results.", "structure": {"cell": {"a": 7.194, "b": 12.496, "c": 8.396, "beta": 106.87}, "sites": [["Rb", "4g", 0, 0.1678, 0], ["Y", "4h", 0, 0.3331, 0.5], ["U", "2c", 0, 0, 0.5], ["Se", "4i", 0.2653, 0, 0.306], ["Se", "8j", 0.2309, 0.1656, 0.6945]], "relaxed_in": "r²SCAN+rVV10", "starting_structure": "a calculated one from the Alexandria database"}, "values": {"sites": {"Rb": {"Vzz_1e21_V_per_m2": -4.48, "asymmetry": 0.05, "Vzz_axis": "at 45° to its shortest bond (to Se)", "isotope": "87Rb", "quadrupole_coupling_size_MHz": 14.5, "highest_NQR_line_MHz": 7.24}, "Y": {"Vzz_1e21_V_per_m2": 1.42, "asymmetry": 0.19}, "U": {"Vzz_1e21_V_per_m2": null}, "Se1": {"Vzz_1e21_V_per_m2": -1.74, "asymmetry": 0.4}, "Se2": {"Vzz_1e21_V_per_m2": -1.55, "asymmetry": 0.44}}}, "ground_state": {"method": "r²SCAN+rVV10", "program": "dft", "energy_above_hull_meV_per_atom": null, "magnetic_order": "ferromagnetic", "kind_of_order_is_decided_in_this_method": false}, "notes_on_the_results": {"notes": ["In 10²¹ V/m², Vzz comes out as +6.94 (asymmetry 0.56) at U. That isn't given as a value, since the f shell may be partly filled, and this calculation can't be relied on for which of its orbitals are filled.", "The gradients are those of the magnetic state, whose order, uneven filling of the orbitals or slight distortion can give a site a gradient or an asymmetry that the structure's symmetry forbids. Where it makes a site's atoms differ, the largest is given. Vzz runs from −1.55 to −1.34 at Se2. An NQR line leaves out the hyperfine field of that order, which would split it.", "The remaining notes are on the crystal's structure and ground state.", "The magnetic order is undecided, since the lowest states are too close to rank with confidence. The spins lie 7.2 Å or more apart and hardly couple, so they would be paramagnetic at all but the lowest temperatures.", "The gap depends on the order: in r²SCAN+rVV10 and on the same k-points, another state, with opposed spins and no net moment, has a gap that is 0.14 eV wider.", "An order of the f orbitals strains the crystal by up to 0.3%, which is averaged out in the structure that is given.", "The f electrons can settle in several states here, and a plain start needn't reach the lowest. So after a first relaxation and search of the magnetic orders, the DFT code searched for it, on coarse settings and with no symmetry imposed. The r²SCAN+rVV10 structure and order were then found again, starting from that search's orbitals, which have less symmetry than the structure that is given, as the final ones may. A lower state may still exist, as in a larger cell. The crystal isn't compared with competing phases, since their orbitals weren't searched in that way. The ground state wasn't run with spin–orbit coupling."]}, "run_times": {"this_property": ["r²SCAN+rVV10 single point with electric field gradients (11 atoms, 120 k-points, spin-polarised): 5.2 min on 4 vCPUs (Intel Xeon)."]}}